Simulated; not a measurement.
{"formula": "AgInS2", "space_group": "I-42d", "property": "piezoelectric response", "method": {"name": "r²SCAN, from the Berry phases and stresses of strained cells, the Born charges and the vibrations at Γ, at 0 K", "program": "dft", "known_error": "In our tests of r²SCAN on three crystals like wurtzite, d₃₃ was 2 to 20% from the measured one, and a soft crystal's coefficients, or those whose electrons' and atoms' parts largely cancel, can be much further off."}, "notes": ["The coefficients are the independent ones of one domain, in Voigt's notation, with x along a and y in the plane of a and b. e is for a held strain, and d for a free crystal.", "The remaining notes are on the crystal's structure and ground state.", "r²SCAN puts Cu's and Ag's filled d levels too high, so such a compound's gap is typically 0.6 to 1.1 eV too narrow, and can close."], "structure": {"cell": {"a": 5.898, "c": 11.327}, "sites": [["Ag", "4a", 0, 0, 0], ["In", "4b", 0, 0, 0.5], ["S", "8d", 0.2619, 0.25, 0.125]], "relaxed_in": "r²SCAN", "starting_structure": "a measured one from the Crystallography Open Database"}, "values": {"largest_longitudinal_e_C_per_m2": 0.38, "largest_longitudinal_d_pC_per_N": 8.8, "largest_shear_d_pC_per_N": 16.8, "size_of_hydrostatic_d_pC_per_N": 0.0, "largest_longitudinal_g_mV_m_per_N": 96.5, "largest_thickness_coupling_k2_percent": 1.8, "largest_shear_thickness_coupling_k2_percent": 6.5, "largest_clamped_film_e31f_C_per_m2": 0.4, "largest_harvesting_figure_GPa": 1.8, "e_C_per_m2": {"e14": 0.35, "e36": 0.28}, "d_pC_per_N": {"d14": 16.8, "d36": 12.0}, "elastic_constants_GPa": {"C11": 70.9, "C12": 53.6, "C13": 53.5, "C33": 69.2, "C44": 20.8, "C66": 23.1}}, "ground_state": {"method": "r²SCAN", "program": "dft", "energy_above_hull_meV_per_atom": 0, "magnetic_order": "none"}, "notes_on_the_results": {"notes": ["The longitudinal e is largest in size along (x, y, z) = (0.58, 0.58, 0.58), at +0.38 C/m². Of that, −0.67 comes from the electrons with the atoms held, and +1.05 from the atoms' shifts.", "A plate's most nearly longitudinal thickness vibration has a coupling k² of up to 1.8%, with the plate's normal along (x, y, z) = (0.58, 0.58, 0.58). Along it, the static permittivity with the cell held is 9.7, and the stiffness against stretching is 88 GPa. A shear thickness vibration's k² is up to 6.5%, with the normal along the lattice's [110].", "In a film that its substrate holds in the plane, the transverse coefficient e₃₁,f, which is the charge on its faces for a stretch in the plane, is up to 0.40 C/m² in size, with the film's normal along (x, y, z) = (0.57, 0.57, 0.59). The harvesting figure e₃₁,f²/ε is up to 1.8 GPa, with the normal along (x, y, z) = (0.57, 0.57, 0.59), where the film's relative permittivity is 9.9.", "In size, the largest longitudinal d is 8.8 pC/N, along (x, y, z) = (0.58, 0.58, 0.58). The largest voltage coefficient g of a plate with electrodes on its faces, which is d over the free crystal's permittivity, both along its normal, is 96.5 mV m/N, along (x, y, z) = (0.58, 0.58, 0.57). The largest shear coefficient of any cut is 16.8 pC/N in size, with the field along a, and the shear in the plane normal to the field. The crystal isn't polar, so an equal pressure on all sides gives no polarisation."]}, "run_times": {"this_property": ["r²SCAN DFPT Γ-point phonons, permittivity and Born charges with their ground state (8 atoms, 147 k-points, 256-point k-mesh for the field's response in a reduced basis): 2.9 min on 16 vCPUs (AMD EPYC).", "r²SCAN DFPT permittivity and Born charges with their ground state (8 atoms, 432 k-points, 1,344-point k-mesh for the field's response in a reduced basis): 16 min on 16 vCPUs (Intel Xeon).", "r²SCAN single point with Berry-phase polarisation, 3 runs (8 atoms, 8×8×8 k-mesh): 78 s to 1.8 min each on 4 vCPUs (AMD EPYC), summing to 4.5 min.", "r²SCAN single point with Berry-phase polarisation, 2 runs (8 atoms, 8×8×8 k-mesh): 22 to 51 s each on 16 vCPUs (AMD EPYC).", "Together these used 5.6 vCPU-hours."]}}